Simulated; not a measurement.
{"formula": "SbI3", "space_group": "R-3", "property": "point defect", "of": {"defect": "O on I's site"}, "method": {"name": "DD-RSH-CAM supercell at one k-point, with the atoms held where r²SCAN+rVV10 left them after a search in PBEsol, and corrected for its size", "program": "VASP 6.6.1, with our DFT code for the band gap and the permittivities, and pydefect 0.10.1 for the correction", "known_error": "Four deep acceptors' levels were 0.4 to 1.2 eV deeper than measured."}, "notes": ["Charges from +1 to −1 were calculated, in a supercell of 48 atoms whose images lie 13.3 Å apart. There, at one mean-value k-point, away from Γ, VASP relaxed nine defect structures with PBEsol, and then, with r²SCAN+rVV10, the best at each charge that the defect held. A relaxation stops, often at its first step in the second functional, once it is predicted to gain under 4 meV more in the first or 8 meV in the second, and that gain is counted. One that runs out of steps may have up to 50 meV left. The size correction (after Kumagai and Oba) uses a static permittivity of 7 to 22 by axis.", "The remaining notes are on the crystal's structure and ground state.", "The gap of a halide in r²SCAN+rVV10 is typically 25 to 35% too narrow, by our tests.", "With spin–orbit coupling a gap in r²SCAN+rVV10 is usually too narrow, so it needn't be nearer the real one than the gap without."], "caution": "Some of these results are doubtful; see the notes after them.", "structure": {"cell": {"a": 7.424, "c": 20.703}, "sites": [["Sb", "6c", 0, 0, 0.1683], ["I", "18f", 0.0058, 0.3366, 0.919]], "relaxed_in": "r²SCAN+rVV10", "starting_structure": "a measured one from the Crystallography Open Database"}, "values": {"stable_charges": null, "transition_levels": null}, "ground_state": {"method": "r²SCAN+rVV10", "program": "our DFT code", "energy_above_hull_meV_per_atom": 0, "magnetic_order": "none"}, "notes_on_the_results": {"notes": ["VASP then ran DD-RSH-CAM on three of the defect's structures and on the perfect cell, with the atoms held. Those are the states that were stable in r²SCAN or might become so, and the hybrid hasn't tested any other charge. The valence-band top is the perfect cell's highest level, moved by r²SCAN's step from its k-point to the true top, and the gap of 2.9 eV is DD-RSH-CAM's by our DFT code. These values leave out spin–orbit coupling, which narrows the ground state's gap by 0.41 eV. DD-RSH-CAM's share of exact exchange falls from 100% at short range to 15% at long range, which is the inverse of the crystal's electronic permittivity, and is half way between at 0.4 Å.", "Its levels in DD-RSH-CAM aren't settled, since at a charge of +1 a carrier has a wide orbital, which in so small a cell gains up to 0.2 eV too much by exchange with itself.", "Counting from the valence-band top, the study from r²SCAN+rVV10's energies, in HSE06's gap of 2.6 eV, has (0/−1) not settled.", "These further numbers aren't settled. By DD-RSH-CAM's own states, at +1, 0 and −1, (+1/0) lies 0.17 eV above the valence-band top, and (0/−1) lies 0.33 eV above the valence-band top. The energy of a hole in a wide orbital depends on the cell. At its one k-point, the perfect crystal's highest filled level lies 0.08 eV below the valence-band top, and the hole gains up to 0.21 eV by exchange with itself."]}, "run_times": {"this_property": ["Our DFT code, r²SCAN DFPT permittivity and Born charges with their ground state (8 atoms, 4×4×4 k-mesh, further k-points of its own for the field's response): 14 s on 16 vCPUs (AMD EPYC).", "Our DFT code, RPA@r²SCAN dielectric matrix at one q-point with its ground state (8 atoms, 4 k-points, 1,374 empty bands, 150 eV screening cutoff): 49 s on 16 vCPUs (Intel Xeon).", "Our DFT code, DD-RSH-CAM single point (8 atoms, 3×3×3 k-mesh): 33 s on 16 vCPUs (Intel Xeon).", "Our DFT code, DD-RSH-CAM's screened stand-in single point with band energies (8 atoms, 3×3×3 k-mesh, bands at 6 k-points): 2.5 min on 16 vCPUs (Intel Xeon).", "Our DFT code, r²SCAN single point, 2 runs (8 atoms): 9 s (3×3×3 k-mesh) and 13 s (5×5×5 k-mesh) on 4 vCPUs (AMD EPYC).", "Our DFT code, r²SCAN single point with band energies, 3 runs (8 atoms, 3×3×3 k-mesh): from 11 s (bands at 15 k-points) to 17 s (bands at 51 k-points) on 4 vCPUs (AMD EPYC), summing to 43 s.", "Our DFT code, HSE06 single point with band energies (8 atoms, 3×3×3 k-mesh, bands at 6 k-points): 50 s on 16 vCPUs (AMD EPYC).", "Our DFT code, r²SCAN single point with band energies (8 atoms, 4×4×4 k-mesh, bands at 4 k-points): 12 s on 4 vCPUs (AMD EPYC).", "Our DFT code, r²SCAN DFPT Γ-point phonons, permittivity and Born charges with their ground state (8 atoms, 4×4×4 k-mesh, further k-points of its own for the field's response): 23 s on 16 vCPUs (AMD EPYC).", "pydefect, finite-size charge corrections, 13 runs: 2 s each on 4 vCPUs, summing to 26 s.", "Its runs, timed or not, include those on the perfect crystal, and the semilocal search for the defect's structures."]}}